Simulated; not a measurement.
{"formula": "Sc3Ir2Zn", "space_group": "Cmmm", "property": "electric field gradients and quadrupole couplings", "method": {"name": "r²SCAN", "program": "dft", "known_error": "These runs use's own PAW data, which differ from the ground state's."}, "notes": ["The gradients are for atoms at rest. Vzz is the tensor's principal value of largest size. A coupling is the size of eQVzz/h, for the isotope's tabulated quadrupole moment Q (Stone, IAEA, INDC(NDS)-0833, 2021). A site's number counts its element's sites in the structure's order.", "Spin–orbit coupling is left out, which can move the gradients at and beside Ir. In our tests it moved some heavy elements' by next to nothing, and Bi's in Bi₂Se₃ by over half."], "caution": "Some of these results are doubtful; see the notes after them.", "structure": {"cell": {"a": 4.626, "b": 13.883, "c": 3.188}, "sites": [["Sc", "2a", 0, 0, 0], ["Sc", "4i", 0, 0.3295, 0], ["Ir", "4j", 0, 0.1652, 0.5], ["Zn", "2c", 0.5, 0, 0.5]], "relaxed_in": "r²SCAN", "starting_structure": "a guess, made by putting other elements into another crystal's structure, and relaxing or resizing it with learned potentials"}, "values": {"sites": {"Sc1": {"Vzz_1e21_V_per_m2": -3.3, "asymmetry": 0.95, "isotope": "45Sc", "quadrupole_coupling_size_MHz": 17.6, "highest_NQR_line_MHz": 3.4}, "Sc2": {"Vzz_1e21_V_per_m2": -1.75, "asymmetry": 0.47, "isotope": "45Sc", "quadrupole_coupling_size_MHz": 9.3, "highest_NQR_line_MHz": 1.95}, "Ir": {"Vzz_1e21_V_per_m2": -2.61, "asymmetry": 0.03, "Vzz_axis": "along c", "isotope": "191Ir", "quadrupole_coupling_size_MHz": 51.5, "highest_NQR_line_MHz": 25.8}, "Zn": {"Vzz_1e21_V_per_m2": -2.61, "asymmetry": 0.03, "isotope": "67Zn", "quadrupole_coupling_size_MHz": 7.69, "highest_NQR_line_MHz": 2.31}}}, "ground_state": {"method": "r²SCAN", "program": "dft", "energy_above_hull_meV_per_atom": 11, "magnetic_order": "none"}, "notes_on_the_results": {"notes": ["By Löwdin's projections in the DFT code, Ir's d orbitals hold 8.14 electrons, and dxy + dx²−y² − (dxz + dyz)/2 − dz² is +0.06, with z along the axis of Vzz. These counts move charge from anions to cations, so they compare only between sites with like neighbours, and to about 0.03 electron. A positive imbalance makes Vzz more positive, but uneven p orbitals, which aren't counted, often outweigh it.", "The gradient at Ir is less sure than the known error says.", "At Sc1, Sc2 and Zn, a coarser mesh of k-points may change the gradient by up to a quarter, or by 0.04 × 10²¹ V/m² where it is small.", "Where the asymmetry is near 1, Vzz's sign and axis say little."]}, "run_times": {"this_property": ["r²SCAN single point with electric field gradients (6 atoms, 3,900 k-points): 2.3 min on 4 vCPUs (Intel Xeon).", "r²SCAN single point with electric field gradients on a coarser k-mesh as a check (6 atoms, 1,800 k-points): 30 s on 4 vCPUs (Intel Xeon).", "r²SCAN single point (6 atoms, 864 k-points): 23 s on 4 vCPUs (AMD EPYC).", "Together these used 13 vCPU-minutes."]}}